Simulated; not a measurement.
{"formula": "Mg3FeAl8Si10O36", "space_group": "C2", "property": "Bader charges", "method": {"name": "r²SCAN+U (U = 2.5 eV on Fe), with Bader's analysis of the density", "program": "our DFT code", "known_error": "In our tests on over 100 crystals, our DFT code's and VASP's mean charges of an element differed by 0.01 e in the median, and by about 0.3 e at most, in perchlorates, where our DFT code's match a calculation with all the electrons."}, "notes": ["A Bader charge is not an oxidation state: in a salt it's usually smaller, and in an alloy it also counts how the atoms share the space.", "Our own script averages the atoms' charges, and gives any maximum of the density on a bond between two like atoms of a non-metal or metalloid to those atoms.", "The remaining notes are on the crystal's structure and ground state.", "In our tests on oxides, the gap in r²SCAN with a U missed measured ones by 0.5 eV on average, and was about as often too wide as too narrow.", "r²SCAN+U can choose the wrong magnetic order, or give one to a crystal that really has none."], "caution": "The crystal's structure or ground state is in some doubt; see the notes after the results.", "structure": {"cell": {"a": 9.755, "b": 17.137, "c": 9.352, "beta": 89.9}, "sites": [["Mg", "2a", 0, 0.0002, 0], ["Mg", "2a", 0, 0.3251, 0], ["Mg", "2b", 0, 0.3253, 0.5], ["Fe", "2b", 0, -0.0002, 0.5], ["Al", "4c", 0.1917, 0.2133, 0.7506], ["Al", "4c", 0.1923, 0.1122, 0.2495], ["Al", "4c", 0.247, 0.412, 0.5005], ["Al", "4c", 0.2508, 0.4122, 1.0003], ["Si", "2a", 0, 0.1627, 0], ["Si", "2b", 0, 0.1645, 0.5], ["Si", "4c", 0.0789, 0.4699, 0.7518], ["Si", "4c", 0.0779, 0.8543, 0.2496], ["Si", "4c", 0.236, 0.5274, 0.2486], ["Si", "4c", 0.2378, 0.7979, 0.7497], ["O", "4c", 0.0773, 0.4998, 0.2438], ["O", "4c", 0.0803, 0.8278, 0.7485], ["O", "4c", 0.0831, 0.1004, 0.0993], ["O", "4c", 0.083, 0.2263, 0.6002], ["O", "4c", 0.0838, 0.2252, 0.9016], ["O", "4c", 0.0864, 0.1026, 0.4031], ["O", "4c", 0.1006, 0.415, 0.61], ["O", "4c", 0.1039, 0.4147, 0.8922], ["O", "4c", 0.1023, 0.9097, 0.1091], ["O", "4c", 0.1055, 0.9073, 0.3928], ["O", "4c", 0.1876, 0.539, 0.7502], ["O", "4c", 0.1835, 0.7838, 0.2473], ["O", "4c", 0.1895, 0.3362, 0.1089], ["O", "4c", 0.188, 0.3354, 0.392], ["O", "4c", 0.1889, 0.9888, 0.8917], ["O", "4c", 0.1972, 0.9887, 0.6077], ["O", "4c", 0.2514, 0.6189, 0.2497], ["O", "4c", 0.2478, 0.706, 0.7515]], "relaxed_in": "r²SCAN+U (U = 2.5 eV on Fe)", "starting_structure": "a calculated one from the Materials Project"}, "values": {"mean_charges_e": {"Mg": 1.78, "Fe": 1.52, "Al": 2.58, "Si": 3.35, "O": -1.69}, "mean_basin_volumes_Å3": {"Mg": 4.8, "Fe": 10.6, "Al": 3.5, "Si": 2.7, "O": 17.4}}, "ground_state": {"method": "r²SCAN+U", "program": "our DFT code", "energy_above_hull_meV_per_atom": 3, "magnetic_order": "ferromagnetic", "kind_of_order_is_decided_in_this_method": false}, "notes_on_the_results": {"notes": ["The basins leave out 10% of the cell, where the density is under 0.001 electrons per bohr³.", "The remaining notes are on the crystal's structure and ground state.", "The magnetic order is undecided, since the lowest states are too close to rank with confidence. The spins lie 9.4 Å or more apart and hardly couple, so they would be paramagnetic at all but the lowest temperatures."]}, "run_times": {"this_property": ["Our DFT code, r²SCAN+U single point with Bader charges (58 atoms, 4×4×4 k-mesh, spin-polarised): 3.0 min on 16 vCPUs (AMD EPYC)."]}}